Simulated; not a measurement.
{"formula": "Ni2IrGe", "space_group": "P4/mmm", "property": "Bader charges", "method": {"name": "r²SCAN, with Bader's analysis of the density", "program": "our DFT code", "known_error": "In our tests on over 100 crystals, our DFT code's and VASP's mean charges of an element differed by 0.01 e in the median, and by about 0.3 e at most, in perchlorates, where our DFT code's match a calculation with all the electrons."}, "notes": ["A Bader charge is not an oxidation state: in a salt it's usually smaller, and in an alloy it also counts how the atoms share the space.", "Our own script averages the atoms' charges, and gives any maximum of the density on a bond between two like atoms of a non-metal or metalloid to those atoms.", "Electrons between the atoms, as in an electride, count as an atom's unless the density has a maximum there.", "The values leave out spin–orbit coupling."], "caution": "The crystal's structure or ground state is in some doubt; see the notes after the results.", "structure": {"cell": {"a": 3.624, "c": 3.74}, "sites": [["Ni", "2e", 0, 0.5, 0.5], ["Ir", "1a", 0, 0, 0], ["Ge", "1c", 0.5, 0.5, 0]], "relaxed_in": "r²SCAN", "starting_structure": "a calculated one from the Alexandria database"}, "values": {"mean_charges_e": {"Ni": 0.12, "Ir": -0.73, "Ge": 0.49}, "mean_basin_volumes_Å3": {"Ni": 10.3, "Ir": 16.7, "Ge": 11.7}}, "ground_state": {"method": "r²SCAN", "program": "our DFT code", "energy_above_hull_meV_per_atom": 42, "magnetic_order": "ferromagnetic"}, "notes_on_the_results": {"notes": ["The remaining notes are on the crystal's structure and ground state.", "DFT often gives a metal weak moments that the real one lacks, so this one's may not be real."]}, "run_times": {"this_property": ["Our DFT code, r²SCAN single point with Bader charges (4 atoms, 4,056 k-points, spin-polarised): 90 s on 4 vCPUs (Intel Xeon)."]}}